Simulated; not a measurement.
{"fragment": "Al(CH3)3", "formula": "AlC3H9", "covered_by": "Cu*, 32 in the cell, or 21.9 a nm²", "face": "θ-CuAl₂(001)", "about": "Part of a network of reactions for the thermal atomic layer deposition of CuAl2 on itself. The slab was cut from the crystal at rev-vdW-DF2's lattice (a = 6.044, c = 4.870 Å), and is 7.1 Å thick, with its lowest 55% of atoms held and Al outermost. In rev-vdW-DF2 it had the lowest surface energy of 29 endings of 9 low-index faces that aren't polar, each in its smallest cell, at chemical potentials midway between those of the film's equilibria with its two neighbouring solids. In rev-vdW-DF2's tests of this slab with Cl, CO and an adatom, a finer k-mesh than the energies' moved an energy of adsorption by up to 0.07 eV (5.8%), a wider cell (where the site was the same) by 0.02 eV (1.8%), and more held layers by 0.10 eV (8.0%), where the percentages are of those energies' mean size. The film is taken to be this form of the crystal, though it may grow in another, or be amorphous.", "method": "Plane-wave PAW DFT in our DFT code. rev-vdW-DF2 made the structures and vibrations, from starts that learned potentials proposed, and r²SCAN+rVV10, optB88-vdW and RPBE are single points on those structures. optB88-vdW is close kin to rev-vdW-DF2, so their agreement shows little. RPBE has no dispersion, so it binds large fragments too weakly, to the slab and to each other. A star marks what is adsorbed. Energies are electronic, with no zero-point energy unless they say so. PET-MAD ran with D3 dispersion. The slab is Al64Cu24, with its lowest 48 atoms held, in a cell of 1.46 nm² by 27.5 Å, with a dipole correction. Its k-mesh is 3×3 for structures and 3×3 for energies, which are extrapolated from a Gaussian smearing of 0.2 eV. Each energy had a search for lower electronic states. rev-vdW-DF2's also tested for a magnet, and the other methods have spin only where it found one. In a bond or a structure the slab's atoms are marked (s) and the layer's (l), and z is from the slab's highest atom under the layer alone. Atoms count as bonded within 1.22 times the sum of their covalent radii plus 0.1 Å, and hollows of different stacking aren't told apart. Wavenumbers are with the slab held still, so by the reduced mass the stretch of a bond to one of its atoms is too low, by up to about half where that atom is much the lighter. The layer is held still too, so the stretch of a heavy atom's bond to one of its light atoms can be several times too low. The layer serves as the surface. Its atoms stay near their places in the lowest arrangement found in which all touch the slab, and none of the slab's moves by over about 1.8 Å. Each energy is taken against that layer alone. Whatever the equation names is added to the whole layer. Whether such a layer would form, or last at a process's temperature, isn't tested here.", "the_layer_alone_in_rev-vdW-DF2": {"copies_by_their_bonds": {"Cu to 2 Al": 9, "Cu to 4 Al and 1 Cu": 8, "Cu to 1 Al": 6, "Cu to 3 Al": 5, "Cu to 7 Al and 1 Cu": 2, "Cu to 6 Al and 1 Cu": 1, "Cu to 6 Al and 2 Cu": 1}, "contacts_of_bonding_length_between_copies": {"Cu–Cu": 73}, "it_rebuilds_the_face": "It moves atoms of the slab by up to about 1.6 Å."}, "known_errors": ["Against 9 binding energies of H, O and small molecules on Ru, Rh and Ir, derived from measurements, the mean absolute error was 0.33 eV (29% of the mean size) in rev-vdW-DF2, 0.49 (43%) in r²SCAN+rVV10, 0.33 (29%) in optB88-vdW and 0.29 (25%) in RPBE. In rev-vdW-DF2, all of them were too strong. RPBE's error is mostly that of NH₃ and two alkanes, which it binds too weakly or not at all. In rev-vdW-DF2, 7 differences between them of over 0.2 eV (0.61 on average) were 25% off, and 100% had the right sign. So rev-vdW-DF2 missed our pass mark (0.2 eV and 25%, with differences under 50% off and 85% right in sign). Trends between faces are barely tested. No measured case had a halogen, a precursor or a large ligand, or was on Mo or a compound.", "In all 26 whole reactions that were checked against tabulated enthalpies (of metal halides, carbonyls and RuO₄), all four methods put the way from the gaseous precursor to the film too far uphill, by a mean 1.6 to 1.9 eV a molecule (47% to 57% of the mean size). Their spread doesn't show this error, and how it's shared among the steps is unknown.", "That check is of clean faces. Among spectators only two values were checked, water's binding among O on Ru and CO's barrier to burning among O on Rh (with 0.44 of a layer, against the measured 0.5), and the mean absolute error was 0.18 eV (20% of the mean size) in rev-vdW-DF2, 0.33 (37%) in r²SCAN+rVV10, 0.18 (21%) in optB88-vdW and 0.27 (30%) in RPBE. These are too few for a pass.", "A lower arrangement may exist. A fragment that is no step's reactant has seldom had such a start.", "Of 161 random states and tops on covered faces, a search twice as long from another seed found one lower by over 0.1 eV for 29 (18%), by 1.12 eV at most, and only a higher one for 25. It found one for 1 of the 2 that had none.", "In 14 random cases with no spin in the narrower cells, VASP's r²SCAN+rVV10 gave the saddles' heights over their two ends within 0.008 eV of this program's on average (1.0% of their mean size), and 0.04 eV at worst."], "search": "The learned potential PET-MAD relaxed 112 starts, and then 64 changes to the lowest. The starts brought the free molecule down onto the layer, and as that could bond its centre to the surface, 48 more were docked. Another learned potential relaxed the lowest again, with more starts. DFT relaxed 5 of the proposed structures.", "reaction": "Al(CH3)3(g) → Al(CH3)3*", "its_energy_eV": {"covered": {"rev-vdW-DF2": -1.64, "r²SCAN+rVV10": -2.33, "optB88-vdW": -1.55, "RPBE": -0.42, "range": "1.91 eV, 129% of their mean size (0.78 eV without RPBE)", "signs": "agree"}, "clean": {"rev-vdW-DF2": -0.98, "r²SCAN+rVV10": -1.14, "optB88-vdW": -1.03, "RPBE": -0.21}}, "rise_from_the_clean_face_eV": {"rev-vdW-DF2": -0.65, "r²SCAN+rVV10": -1.19, "optB88-vdW": -0.52, "RPBE": -0.21, "range": "0.98 eV, 153% of their mean size (0.67 eV without RPBE)", "signs": "agree"}, "in_rev-vdW-DF2": {"bonded": "Al to 4 Cu; C to 1 Cu (×3)", "bonded_on_the_clean_face": "Al to 2 Al; C to 1 Al", "bonds_to_the_slab_Å": {"Al1–Cu(l)": [2.44, 2.55, 2.57, 2.61], "C2–Cu(l)": [2.14], "C6–Cu(l)": [2.22], "C10–Cu(l)": [2.25]}, "own_bonds_Å": {"Al1–C2": 2.11, "Al1–C6": 2.05, "Al1–C10": 2.05}, "bader_charge_e": 0.21, "bader_charges_e": {"Al1": 2.13, "C2": -0.67, "C6": -0.7, "C10": -0.7}, "work_function_eV": {"the_layer_alone": 4.7, "with_it": 4.26}, "wavenumbers_cm-1": "65 76 95 123 142 176 194 197 204 239 255 301 439 498 509 519 529 616 648 670 675 1186 1200 1216 1350 1364 1376 1388 1395 1400 2795 2801 2865 2927 2932 2941 3008 3014 3017", "structure_Å": "Al1 0.00 0.00 3.86; C2 -1.43 1.16 4.88; H3 -1.98 2.11 4.69; H4 -0.70 1.46 5.65; H5 -2.16 0.47 5.32; C6 -0.16 -1.85 4.73; H7 -0.58 -1.51 5.69; H8 0.86 -2.24 4.90; H9 -0.79 -2.74 4.49; C10 1.84 0.68 4.46; H11 1.60 0.95 5.50; H12 2.52 -0.19 4.46; H13 2.47 1.53 4.12; Cu(l) -0.78 -2.11 2.61; Cu(l) 1.45 1.51 2.41; Cu(l) -0.15 -0.05 1.25; Cu(l) -1.65 1.43 2.77"}, "doubts": ["Some of these results are doubtful; see the notes after them."], "notes_on_the_results": {"doubts": ["Al(CH3)3* moves distant atoms of the slab or the layer by up to 1.21 Å, so its energy may include a change of the face itself.", "In rev-vdW-DF2 1 of 5 starts of Al(CH3)3* didn't stay as they were. The lowest of those moved an atom of the surface by 2.0 Å, 0.01 eV below the given state, which may be short-lived.", "The layer itself may not last. In rev-vdW-DF2 a structure of it in which one of the slab's atoms left its site lay 0.98 eV lower, and was set aside."]}, "run_times": ["a search for a fragment's layers with the learned potential PET-MAD (123 atoms): 3,510 s on 16 vCPUs (AMD EPYC).", "anneals by molecular dynamics, and relaxations with a learned potential, and not DFT (120 atoms): 101 s on one shared H100.", "relaxations with a learned potential, and not DFT, 2 runs (120 to 133 atoms): 2 to 50 s each on one shared H100.", "rev-vdW-DF2 relaxation of a slab in our DFT code, 9 runs (120 to 133 atoms): 137 to 1,283 s each on 32 vCPUs (AMD EPYC, Intel Xeon).", "rev-vdW-DF2 single point on a slab in our DFT code, with a search for lower electronic states, 6 runs (120 to 133 atoms): 53 to 667 s each on 16 vCPUs (AMD EPYC, Intel Xeon).", "a search for a fragment's poses with the learned potential PET-MAD (133 atoms): 2,953 s on 16 vCPUs (Intel Xeon).", "r²SCAN+rVV10 single point on a slab in our DFT code, with a search for lower electronic states, 3 runs (120 to 133 atoms): 249 to 352 s each on 16 vCPUs (AMD EPYC, Intel Xeon).", "optB88-vdW single point on a slab in our DFT code, with a search for lower electronic states, 3 runs (120 to 133 atoms): 68 to 84 s each on 16 vCPUs (AMD EPYC).", "RPBE single point on a slab in our DFT code, with a search for lower electronic states, 3 runs (120 to 133 atoms): 77 to 171 s each on 16 vCPUs (AMD EPYC, Intel Xeon).", "rev-vdW-DF2 force constants of an adsorbate by finite differences in our DFT code, 3 runs (133 atoms): 871 to 1,206 s each on 16 vCPUs (AMD EPYC).", "rev-vdW-DF2 relaxation of a slab in our DFT code (120 atoms): 289 s on 16 vCPUs (AMD EPYC)."]}